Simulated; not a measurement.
{"series": "Sn in place of Zn at the dislocations of ZnS", "what_changes": "the dislocation", "about": "These values are gathered from the members' own records, and the series may have further members that aren't given here. A pair of members is compared in the methods that have both. The methods disagree on it if two put it in opposite orders, each by more than any stated margin, and it's otherwise too close to tell if one is within that margin. Signs are counted likewise. A percentage is null where the mean size is within the margin. Agreement between methods doesn't show that they're right.", "quantities": [{"quantity": "the binding energy at the best place found, with the Fermi level at mid-gap unless a note says otherwise, in eV (positive for attraction)", "methods_and_checks": ["Plane-wave PAW DFT, on periodic arrays of dislocations 1 to 4 nm apart. r²SCAN relaxed the structures, and the other methods are single points. This kind of calculation missed its small check against measurements. In Si, r²SCAN binds neutral O 44% and neutral B 90% more strongly than measured, and neutral Au 53% more weakly, though measurements average over sites. A weaker check of sites, mostly against images of nitride alloys, passed with 9 of 10: in eight cases in GaN, AlN and diamond (four from one experiment) r²SCAN puts the solute on the observed side of the core, as its size alone would, and in GaN it picks the dislocation that gathers more Al, but not the one that gathers more Mg. Binding energies in other hosts, and the charge levels, are unchecked."], "members": [{"member": "30° Shockley partial (S core)", "note": "Its charge is +2 at the core and +1 in the perfect crystal. Its record lists doubts."}, {"member": "30° Shockley partial (Zn core)", "note": "Its charge is 0 at the core and +1 in the perfect crystal.", "r²SCAN": 1.58, "HSE06": 1.51, "dielectric-dependent r²SCAN hybrid": 1.6}, {"member": "perfect screw dislocation (shuffle set)", "note": "Its charge is 0 at the core and +1 in the perfect crystal.", "r²SCAN": 1.43, "HSE06": 1.31, "dielectric-dependent r²SCAN hybrid": 1.38}]}]}